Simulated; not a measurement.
{"series": "Loss of OAc from Si(OAc)Z3 as a radical, in the gas", "what_changes": "the ligand Z, which stays", "about": "These values are gathered from the members' own records, and the series may have further members that aren't given here. A pair of members is compared in the methods that have both. The methods disagree on it if two put it in opposite orders, each by more than any stated margin, and it's otherwise too close to tell if one is within that margin. Signs are counted likewise. A percentage is null where the mean size is within the margin. Agreement between methods doesn't show that they're right.", "quantities": [{"quantity": "the reaction's enthalpy at 298 K, in kJ/mol", "methods_and_checks": ["Single points, in Gaussian bases, on PBE0-D3(BJ) structures, with shared vibrational and spin–orbit terms. CCSD(T) is in a triple-zeta basis, with MP2's correction to quadruple zeta. A member may never have been made. The check that follows covers only the members that are marked as within it. On 36 measured main-group bond enthalpies (nearly all to H, halogens or alkyls, and none of them to Ga or In), ωB97M-V is off by a mean of 10 kJ/mol (3.1%), and passes the marks that were set beforehand."], "members": [{"member": "SiH3(OAc) (Z = H)", "note": "The DFT code warned of OAc in CCSD(T) (other roots, reference not lowest), so that method's value is less sure.", "ωB97M-V": 485.2, "PBE0-D3(BJ)": 446.7, "r²SCAN-D4": 427.0, "ωB97M(2)": 479.5, "CCSD(T)": 478.5}, {"member": "SiMe3(OAc) (Z = Me)", "note": "The DFT code warned of OAc in CCSD(T) (other roots, reference not lowest), so that method's value is less sure.", "ωB97M-V": 526.6, "PBE0-D3(BJ)": 482.8, "r²SCAN-D4": 465.7, "ωB97M(2)": 517.7, "CCSD(T)": 517.0}, {"member": "SiF3(OAc) (Z = F)", "note": "The DFT code warned of OAc in CCSD(T) (other roots, reference not lowest), so that method's value is less sure.", "ωB97M-V": 533.5, "PBE0-D3(BJ)": 492.7, "r²SCAN-D4": 476.8, "ωB97M(2)": 523.4, "CCSD(T)": 531.3}, {"member": "SiCl3(OAc) (Z = Cl)", "note": "The DFT code warned of OAc in CCSD(T) (other roots, reference not lowest), so that method's value is less sure.", "ωB97M-V": 495.1, "PBE0-D3(BJ)": 452.6, "r²SCAN-D4": 434.7, "ωB97M(2)": 490.6, "CCSD(T)": 491.9}, {"member": "Si(NMe2)3(OAc) (Z = NMe2, dimethylamido)", "note": "The DFT code warned of OAc in CCSD(T) (other roots, reference not lowest), so that method's value is less sure.", "ωB97M-V": 536.6, "PBE0-D3(BJ)": 490.1, "r²SCAN-D4": 469.7, "ωB97M(2)": 525.3, "CCSD(T)": 526.9}, {"member": "Si(OMe)3(OAc) (Z = OMe, methoxo)", "note": "The DFT code warned of OAc in CCSD(T) (other roots, reference not lowest), so that method's value is less sure.", "ωB97M-V": 541.0, "PBE0-D3(BJ)": 496.7, "r²SCAN-D4": 477.9, "ωB97M(2)": 529.7, "CCSD(T)": 534.7}], "agreement": {"margin": 4.0, "all methods": {"on_each_member's_sign": {"agree": 6, "disagree": 0}, "on_each_pair's_order": {"agree": 12, "disagree": 0, "too_close_to_tell": 3}}, "PBE0-D3(BJ) against ωB97M-V": {"on_each_member's_sign": {"agree": 6, "disagree": 0}, "on_each_pair's_order": {"agree": 13, "disagree": 0, "too_close_to_tell": 2}, "mean_difference": -42.7, "mean_absolute_difference_as_percent_of_the_mean_size": 8.2, "mean_absolute_difference_in_changes_between_members_as_percent_of_their_mean_size": 12.6}, "r²SCAN-D4 against ωB97M-V": {"on_each_member's_sign": {"agree": 6, "disagree": 0}, "on_each_pair's_order": {"agree": 12, "disagree": 0, "too_close_to_tell": 3}, "mean_difference": -61.0, "mean_absolute_difference_as_percent_of_the_mean_size": 11.7, "mean_absolute_difference_in_changes_between_members_as_percent_of_their_mean_size": 16.1}, "ωB97M(2) against ωB97M-V": {"on_each_member's_sign": {"agree": 6, "disagree": 0}, "on_each_pair's_order": {"agree": 14, "disagree": 0, "too_close_to_tell": 1}, "mean_difference": -8.63, "mean_absolute_difference_as_percent_of_the_mean_size": 1.7, "mean_absolute_difference_in_changes_between_members_as_percent_of_their_mean_size": 12.7}, "CCSD(T) against ωB97M-V": {"on_each_member's_sign": {"agree": 6, "disagree": 0}, "on_each_pair's_order": {"agree": 13, "disagree": 0, "too_close_to_tell": 2}, "mean_difference": -6.28, "mean_absolute_difference_as_percent_of_the_mean_size": 1.2, "mean_absolute_difference_in_changes_between_members_as_percent_of_their_mean_size": 13.9}}}]}